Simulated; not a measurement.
{"formula": "ScZrIn2", "space_group": "Cmmm", "property": "orbital make-up of the electronic states", "method": {"name": "r²SCAN, with Löwdin's projections of the states", "program": "our DFT code", "known_error": "In our tests on 61 crystals, our DFT code and VASP agreed within 0.05 eV on a centre and 1 point on a share nine times in ten, but another choice of orbitals often changes a share by 10 to 60% of itself, and typically moves a centre by 0.1 eV, or by 0.3 for an early metal's d and 0.7 for a metal's p."}, "notes": ["Our DFT code projects the states on free atoms' orbitals, made orthogonal by Löwdin's method, and our own script averages over energy, so counts and shares are approximate.", "A shell's centre is the mean energy of the middle 80% of its filled states, over all its element's atoms, and its marks are the means around their 10% and 90% points. Its count includes its share of the bonds, so a formally empty shell has one too.", "Energies are from the Fermi level, and states are counted down to −17 eV. A shell may have gaps between its marks, so its centre is a mean and needn't be a level. Weight in a distant band can pull a mark far out, and the centre too.", "Densities of states are of both spins, and are converged to about 5%, except beside narrow peaks and in dips. Those at the Fermi level are averaged over about 0.1 eV, so beside a steep edge they take in its tail.", "The rest of the states lies in shells that aren't named, such as most elements' outer s, or in no orbital, as between the atoms. Most metals' empty p shells aren't projected on, so their neighbours' counts and shares take in part of that weight.", "The d shell of Sc is wide enough to take in part of the neighbours' states, so its weight in the filled states and at the Fermi level can be too high.", "These states are calculated without spin–orbit coupling, which would split In 5p.", "The remaining notes are on the crystal's structure and ground state.", "r²SCAN can give a metal moments that are too large, or that the real one lacks, and can choose the wrong order."], "caution": "The crystal's structure or ground state is in some doubt; see the notes after the results.", "structure": {"cell": {"a": 6.345, "b": 8.845, "c": 3.15}, "sites": [["Sc", "2a", 0, 0, 0], ["Zr", "2b", 0.5, 0, 0], ["In", "4f", 0.25, 0.25, 0.5]], "relaxed_in": "r²SCAN", "starting_structure": "a calculated one from the Alexandria database"}, "values": {"filled_shells": {"Sc 3d": {"electrons_per_atom": 1.9, "centre_eV": -1.48, "lower_mark_eV": -4.6, "upper_mark_eV": -0.3}, "Zr 4d": {"electrons_per_atom": 3.2, "centre_eV": -1.57, "lower_mark_eV": -4.6, "upper_mark_eV": -0.3}, "In 5s": {"electrons_per_atom": 1.1, "centre_eV": -6.06, "lower_mark_eV": -8.2, "upper_mark_eV": -3.0}, "In 5p": {"electrons_per_atom": 2.4, "centre_eV": -2.69, "lower_mark_eV": -6.4, "upper_mark_eV": -0.9}}, "states_at_the_fermi_level_per_eV_per_atom": 0.5, "mean_states_per_eV_per_atom_in_ranges_from_the_fermi_level": {"−1.5 to 0 eV": 0.69, "−0.3 to 0 eV": 0.56, "0 to 0.3 eV": 0.47, "0 to 1.5 eV": 0.63}, "shares_at_the_fermi_level_percent": {"Zr 4d": 45, "Sc 3d": 31, "In 5p": 17, "In 5s": 2, "the rest": 5}, "states_at_the_fermi_level_per_eV_per_atom_of_its_element": {"Sc 3d": 0.61, "Zr 4d": 0.9, "In 5s": 0.023, "In 5p": 0.17}}, "ground_state": {"method": "r²SCAN", "program": "our DFT code", "energy_above_hull_meV_per_atom": 10, "magnetic_order": "antiferromagnetic", "kind_of_order_is_decided_in_this_method": false}, "notes_on_the_results": {"notes": ["Within 1.5 eV of the Fermi level the density of states, per eV and atom and averaged over about 0.1 eV, is highest (0.86) at the lower end of that range. Within 1.5 eV of the Fermi level it is lowest (0.46) at +0.10 eV.", "The remaining notes are on the crystal's structure and ground state.", "Another structure of this formula, one from Alexandria in space group P4/mmm, lies 8 meV per atom below the crystal.", "The magnetic order is undecided, since the lowest states are too close to rank with confidence."]}, "run_times": {"this_property": ["Our DFT code, r²SCAN single point with density of states (16 atoms, 198 k-points, 924-point k-mesh for the density of states, spin-polarised): 2.9 min on 16 vCPUs (AMD EPYC)."]}}